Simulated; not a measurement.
{"formula": "ThTi2O6", "space_group": "C2/m", "property": "lattice thermal conductivity", "of": {"temperature_K": 600}, "method": {"name": "the phonons' Boltzmann equation with three-phonon, four-phonon and isotope scattering, and wave-like tunnelling between branches, on forces from r²SCAN", "program": "The DFT code, phono3py 4.13 and FourPhonon 1.3, with our own scripts for the force constants", "known_error": "In our tests near 300 K, some in PBEsol, crystals that were too anharmonic for this method or had imaginary modes came out at 0.3 to 4 times the measured value."}, "notes": ["An element's sites are numbered in the order in which the structure lists them.", "Wavevectors q are in the reciprocal axes of the conventional cell.", "The vibrations are calculated without spin–orbit coupling, which can shift them with such heavy atoms.", "The remaining notes are on the crystal's structure and ground state.", "In a wide-gap oxide of Ti, V, Nb, Ta, Mo or W, the gap in r²SCAN is typically 0 to 15% below the measured edge of absorption, by our tests."], "caution": "Some of these results are doubtful; see the notes after them.", "structure": {"cell": {"a": 9.852, "b": 3.823, "c": 7.05, "beta": 119.07}, "sites": [["Th", "2a", 0, 0, 0], ["Ti", "4i", 0.1765, 0, 0.6062], ["O", "4i", 0.0237, 0, 0.6879], ["O", "4i", 0.2791, 0, 0.4056], ["O", "4i", 0.3439, 0, 0.8899]], "relaxed_in": "r²SCAN", "starting_structure": "a measured one from the Crystallography Open Database"}, "values": {"conductivity_W_per_m_K": null}, "ground_state": {"method": "r²SCAN", "program": "dft", "energy_above_hull_meV_per_atom": 0, "magnetic_order": "none"}, "notes_on_the_results": {"notes": ["The conductivity isn't settled, since at 600 K the calculated widths of its phonons are on average 12.7% of their frequencies, and we trust this perturbation theory only up to 8%. The fitted force constants give no imaginary phonon.", "The solution itself came to 2.29 W/(m K), as a mean over directions. That and the figures below may be far off, and count as no values. In our tests, crystals that were too anharmonic mostly came out at 0.4 to 0.9 times their measured conductivities, but CuI at 4 times. The force constants were fitted to the forces in 158 randomly displaced supercells, with Born charges found by perturbation theory with r²SCAN.", "By direction, the solution came to 1.90 W/(m K) along a, 3.03 along b and 1.76 along c, and its principal values are 1.72, 2.11 and 3.03. The lowest lies 19° from c.", "The heat capacity is 2.97 MJ/(m³ K). In displacements as large as classical thermal motion's, the cubic forces are 19% of the harmonic ones. The strongest bonds set that figure, which says little of a loosely held atom. Over all the modes, most of which carry little heat, the phonons' widths are on average 12.7% of their frequencies. Four-phonon collisions make 24% of the scattering of those that carry the heat.", "Half of the heat is carried by phonons below 62 cm⁻¹, and nine tenths below 418, in a spectrum that reaches 813. Half is carried by free paths of over 5.3 nm, in modes that hold 0.65% of the heat capacity. Half is carried by phonons that are faster than 2.9 km/s, and half by those that live longer than 1.6 ps. These medians follow whichever modes still carry the heat, so more scattering can raise them.", "By frequency, in steps of 100 cm⁻¹ from zero, the shares of the heat are 60, 13, 8, 7, 5 and 3%, with 4% above 600. By branch, counted from the lowest at each wavevector, the first 6 carry 22, 31, 11, 2, 2 and 3%, and the other 21 together 29%.", "These are the 8 modes with the largest shares of the heat on this mesh of 1,050 wavevectors, each with its number of equivalent wavevectors, its frequency, speed and lifetime, and their joint share: branch 1 at q = (0, 1/15, 0), ×2, 15 cm⁻¹, 2.6 km/s, 130 ps, 6.5%; branch 2 at q = (0, 0, 1/7), ×2, 30 cm⁻¹, 3.8 km/s, 48 ps, 6.5%; branch 2 at q = (0, 1/15, 0), ×2, 23 cm⁻¹, 3.9 km/s, 38 ps, 4.0%; branch 2 at q = (1/5, 0, 0), ×2, 27 cm⁻¹, 3.6 km/s, 29 ps, 3.6%; branch 1 at q = (0, 0, 1/7), ×2, 28 cm⁻¹, 4.4 km/s, 13 ps, 2.3%; branch 1 at q = (1/5, 1/15, 0), ×4, 26 cm⁻¹, 2.8 km/s, 16 ps, 1.8%; branch 3 at q = (0, 1/15, 0), ×2, 40 cm⁻¹, 6.7 km/s, 5.9 ps, 1.8%; branch 2 at q = (1/5, 0, −1/7), ×2, 27 cm⁻¹, 4.0 km/s, 11 ps, 1.6%. The modes nearest Γ also stand for the longer waves that the mesh misses, so their shares, and those of the lowest frequencies, depend on the mesh. The four-phonon rates are sampled at random, so the lifetime and share of a mode that is scattered mostly that way can be far off.", "It would be 32% higher without four-phonon scattering, the same with one isotope of each element, and the same by relaxation times, which treat every collision as resisting the flow. Tunnelling between modes gives 37% of it, or 0.84 W/(m K), which is left out of the shares of the heat above. Our own correction for the longest sound waves, which phono3py's mesh samples poorly, gives 9% of the conductivity. In grains of 100 nm, whose walls scatter every phonon, it is 1.95 W/(m K), or 85% as much. That includes 0.85 W/(m K) of tunnelling, which was calculated again with the walls' scattering added to the modes' widths. Of the heat in those grains, tunnelling aside, half is carried below 107 cm⁻¹ and nine tenths below 474, and the lowest three branches carry 53%. With tunnelling, the conductivity within such a grain is 1.71 W/(m K) along a, 2.57 along b and 1.53 along c. Tunnelling isn't calculated again for the mean values without four-phonon scattering and with one isotope of each element, but is held at 0.84 W/(m K).", "By the fitted force constants, the lowest optical mode at Γ is 115 cm⁻¹, with 45% of its kinetic energy on O (28% on O2), 37% on Th and 18% on Ti; and the lowest mode of the waves that double the cell, at q = (1/2, 1/2, 0), is 24 cm⁻¹, with 85% of its kinetic energy on Th and 13% on O. Under 40 cm⁻¹ the fit can be off by tens of cm⁻¹, and can hide a weak instability. A mode can be low because its atoms are heavy, so these shares needn't show which atom is held most loosely.", "At 600 K its phonons are strongly damped. Heat then also shifts their frequencies, which is left out, and can change the value by a third or more.", "A separate calculation of its harmonic spectrum, by frozen waves, found no imaginary mode at its own wavevectors."]}, "run_times": {"this_property": ["Drawing of randomly displaced supercells: 2 s on 4 vCPUs (AMD EPYC).", "r²SCAN single point, 158 runs: from 9 s (27 atoms, 2×2×2 k-mesh) to 27 s (45 atoms, 2×2×2 k-mesh) on 4 vCPUs (AMD EPYC), summing to 46 min.", "r²SCAN single point, 4 runs (45 atoms, 12 k-points): 9 to 11 s each on 16 vCPUs (AMD EPYC), summing to 40 s.", "r²SCAN DFPT permittivity and Born charges with their ground state (9 atoms, 100 k-points, further k-points of its own for the field's response): 11 s on 16 vCPUs (AMD EPYC).", "phono3py and FourPhonon, phonon Boltzmann transport with three-phonon scattering and randomly sampled four-phonon processes, after a fit of force constants to given forces (9 atoms, 1,050 three-phonon q-points): 5.4 min on 16 vCPUs (AMD EPYC).", "Together these used 4.7 vCPU-hours."]}}